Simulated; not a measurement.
{"formula": "RuB", "space_group": "P-6m2", "property": "Bader charges", "method": {"name": "r²SCAN, with Bader's analysis of the density", "program": "our DFT code", "known_error": "In our tests on over 100 crystals, our DFT code's and VASP's mean charges of an element differed by 0.01 e in the median, and by about 0.3 e at most, in perchlorates, where our DFT code's match a calculation with all the electrons."}, "notes": ["A Bader charge is not an oxidation state: in a salt it's usually smaller, and in an alloy it also counts how the atoms share the space.", "Our own script averages the atoms' charges, and gives any maximum of the density on a bond between two like atoms of a non-metal or metalloid to those atoms.", "Electrons between the atoms, as in an electride, count as an atom's unless the density has a maximum there."], "values": {"mean_charges_e": {"Ru": 0.01, "B": -0.01}, "mean_basin_volumes_Å3": {"Ru": 13.1, "B": 7.0}}, "structure": {"cell": {"a": 2.857, "c": 2.845}, "sites": [["Ru", "1a", 0, 0, 0], ["B", "1d", "1/3", "2/3", 0.5]], "relaxed_in": "r²SCAN", "starting_structure": "a calculated one from the Materials Cloud three-dimensional crystals database, as copied in the data set Massive Atomic Diversity"}, "ground_state": {"method": "r²SCAN", "program": "our DFT code", "energy_above_hull_meV_per_atom": 0, "magnetic_order": "none"}, "run_times": {"this_property": ["Our DFT code, r²SCAN single point with Bader charges (2 atoms, 23×23×23 k-mesh): 8 s on 4 vCPUs (Intel Xeon)."]}}